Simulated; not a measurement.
{"formula": "La3ONS2", "space_group": "C2/m", "property": "effective masses", "method": {"name": "r²SCAN without spin–orbit coupling or phonons, as the bare bands' conductivity masses, averaged over each edge's carriers at 300 K", "program": "The DFT code and BoltzTraP2 26.3.1", "known_error": "We have no test on bands as narrow as its holes', whose masses depend strongly on the functional, and whose real carriers often hop as small polarons, while in our tests the electrons' masses of 12 semiconductors were 8% off HSE06's."}, "notes": ["A carrier's mass is the harmonic mean over directions.", "The distance to the next band is the least at one k-point, among the states within 0.1 eV of the edge.", "Coordinates of k are in the reciprocal axes of the conventional cell.", "The remaining notes are on the crystal's structure and ground state.", "The gap in r²SCAN is typically 20 to 30% too narrow, by our tests."], "values": {"electron_mass_mₑ": 1.1, "electron_masses_by_direction_mₑ": {"along b": 0.57, "at 21° from the normal to the ab plane": 1.8, "at 9° from [10−1]": 3.4}, "electron_density_of_states_mass_mₑ": 1.4, "effective_density_of_conduction_states_at_300_K_per_cm3": 4e+19, "conduction_bottom_at": "zone-boundary point k = (1, 0, 0)", "distance_to_the_next_conduction_band_eV": 0.35, "hole_mass_mₑ": 4.1, "hole_masses_by_direction_mₑ": {"along b": 2.9, "at 12° from c": 3.9, "at 12° from the normal to the bc plane": 7.7}, "hole_density_of_states_mass_mₑ": 4.8, "effective_density_of_valence_states_at_300_K_per_cm3": 2.7e+20, "valence_top_at": "zone-boundary point k = (1, 0, 0)", "distance_to_the_next_valence_band_eV": 0.02}, "structure": {"cell": {"a": 15.88, "b": 4.091, "c": 10.07, "beta": 97.78}, "sites": [["La", "4i", 0.0447, 0, 0.2696], ["La", "4i", 0.2014, 0, 0.6706], ["La", "4i", 0.3854, 0, 0.0481], ["O", "4i", 0.4663, 0, 0.8565], ["N", "4i", 0.1013, 0, 0.8105], ["S", "4i", 0.2108, 0, 0.1552], ["S", "4i", 0.369, 0, 0.5235]], "relaxed_in": "r²SCAN", "starting_structure": "a calculated one, made by putting other elements into a structure from the Materials Project or the Crystallography Open Database and relaxing it with the learned potential PET-OMat"}, "ground_state": {"method": "r²SCAN", "program": "dft", "energy_above_hull_meV_per_atom": 4, "magnetic_order": "none"}, "run_times": {"this_property": ["r²SCAN single point with band energies, 5 runs (14 atoms, 36 k-points): from 10 s (bands at 50 k-points) to 27 s (bands at 320 k-points) on 16 vCPUs (AMD EPYC), summing to 92 s.", "BoltzTraP2, band interpolation and Boltzmann transport (14 atoms, 6 bands, 565 irreducible k-points): 5 s on 4 vCPUs (Intel Xeon).", "Together these used 25 vCPU-minutes."]}}